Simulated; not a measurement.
{"step": "AlH2(N(CH3)3)* → AlH(N(CH3)3)* + H*", "face": "η₂-CuAl(001)", "about": "Part of a network of reactions for the thermal atomic layer deposition of CuAl on itself. The slab was cut from the crystal at rev-vdW-DF2's lattice (a = 12.064, b = 4.085, c = 6.914 Å), and is 11.3 Å thick, with its lowest 70% of atoms held and Al and Cu outermost. That cell is monoclinic, with β = 124.9°. In rev-vdW-DF2 it had the lowest surface energy of 43 endings of 6 low-index faces that aren't polar, each in its smallest cell, at chemical potentials midway between those of the film's equilibria with its two neighbouring solids. In rev-vdW-DF2's tests of this slab with Cl, CO and an adatom, a finer k-mesh than the energies' moved an energy of adsorption by up to 0.02 eV (1.6%), a wider cell (where the site was the same) by 0.01 eV (1.1%), and more held layers by 0.05 eV (3.6%), where the percentages are of those energies' mean size. The film is taken to be this form of the crystal, though it may grow in another, or be amorphous.", "method": "Plane-wave PAW DFT in our DFT code. rev-vdW-DF2 made the structures and vibrations, from starts that learned potentials proposed, and r²SCAN+rVV10, optB88-vdW and RPBE are single points on those structures. optB88-vdW is close kin to rev-vdW-DF2, so their agreement shows little, and RPBE has no dispersion, so it binds large fragments too weakly. A star marks what is adsorbed. Each fragment is alone in its cell on a clean face, where a film that grows is crowded and rough. Energies are electronic, with no zero-point energy unless they say so. The slab is Al60Cu55, with its lowest 80 atoms held, in a cell of 1.23 nm² by 30 Å, with a dipole correction. Its k-mesh is 2×2 shifted for structures and 3×3 shifted for energies, which are extrapolated from a Gaussian smearing of 0.2 eV. Each energy had a search for lower electronic states. rev-vdW-DF2's also tested for a magnet, and the other methods have spin only where it found one. Wavenumbers are with the slab held still, so by the reduced mass the stretch of a bond to one of its atoms is too low, by up to about half where that atom is much the lighter. Reactants and products are each at their lowest found, and apart, from runs that aren't among those timed here. Atoms count as bonded within 1.22 times the sum of their covalent radii plus 0.1 Å, and hollows of different stacking aren't told apart.", "search": "The learned potential PET-MAD began 18 scans and 40 guesses with the bonds half made, and refined the lowest, which it also tried at 24 other places. Another learned potential climbed from 32 copies of the lowest tops. DFT tried 4 of the lowest paths, and a lower one may exist. Moves between sites and conformers are taken to be faster than the step. One calculator jumped between all these structures, which is the likely cause of any warning on its trajectory's energy.", "known_errors": ["Against 15 barriers of small molecules on Ru, Rh, Ir and NiAl, derived from measurements (three are those of functionals that match molecular beams, one of them RPBE), the mean absolute error was 0.41 eV (46% of the mean size) in rev-vdW-DF2, 0.50 (55%) in r²SCAN+rVV10, 0.35 (39%) in optB88-vdW and 0.16 (18%) in RPBE. On average rev-vdW-DF2 put the 7 from the gas 0.56 eV (77%) too low, the 5 splittings on the surface 0.29 eV (31%) too low and the 3 recombinations 0.28 eV (22%) too high. In rev-vdW-DF2, 29 differences between them of over 0.2 eV (0.87 on average) were 58% off, and 86% had the right sign. So rev-vdW-DF2 missed our pass mark (0.2 eV and 25%, with differences under 50% off and 85% right in sign). RPBE met it. Trends between faces are barely tested. No measured case had a halogen, a precursor or a large ligand, or was on Mo or a silicide.", "In all 26 whole reactions that were checked against tabulated enthalpies (of metal halides, carbonyls and RuO₄), all four methods put the way from the gaseous precursor to the film too far uphill, by a mean 1.6 to 1.9 eV a molecule (47% to 57% of the mean size). Their spread doesn't show this error, and how it's shared among the steps is unknown.", "A random 162 steps were searched again on PET-MAD alone, about three times as hard and from another seed. In rev-vdW-DF2 its top was over 0.1 eV lower (about 14% of a typical barrier) in 24, and that much higher in 11. Only 10 of the lower ones were converged saddles that lead to the products, and those were at most 0.5 eV lower.", "As a test of the program alone, VASP made r²SCAN+rVV10 single points on the same structures for 1099 steps of smaller fragments without spin. Its barriers differed from our DFT code's by a mean 0.004 eV (0.6% of their mean size), and by at most 0.03."], "outcome": "The top is a saddle that was converged on DFT's forces, with a negative curvature along its mode. DFT relaxations from its two sides gave the structures before and after it. Those could stop at 0.05 eV/Å, so either may be a shelf and no true minimum.", "top_above_the_reactants_eV": {"rev-vdW-DF2": 0.66, "r²SCAN+rVV10": 0.71, "optB88-vdW": 0.7, "RPBE": 0.62, "range": "0.09 eV, 13% of their mean size (0.05 eV without RPBE)"}, "reaction_energy_eV": {"rev-vdW-DF2": 0.2, "r²SCAN+rVV10": 0.28, "optB88-vdW": 0.17, "RPBE": 0.11, "range": "0.17 eV, 89% of their mean size (0.11 eV without RPBE)", "signs": "agree"}, "rates": {"about": "By transition-state theory, at kT/h over the highest in free energy of the top and the two sides, with no tunnelling, diffusion or count of equivalent paths. Where two fragments meet, a constant is per site, and is to be multiplied by both coverages. The adsorbate's atoms vibrate harmonically on a rigid slab, with imaginary modes and those under 50 cm⁻¹ raised to that, which understates the entropy of what is loosely bound.", "°C": [200, 300, 400], "forward": {"rev-vdW-DF2_zero_point_change_to_the_top_eV": -0.07, "rev-vdW-DF2_prefactor_over_the_top_at_300_°C_per_s": "1.8e+13", "log10_rate_constant_per_s": {"rev-vdW-DF2": [6.9, 8.1, 8.9], "r²SCAN+rVV10": [6.3, 7.6, 8.5], "optB88-vdW": [6.5, 7.7, 8.6], "RPBE": [7.3, 8.4, 9.2], "range": [1.0, 0.8, 0.7], "range_without_RPBE": [0.6, 0.5, 0.4]}}, "backward": {"rev-vdW-DF2_zero_point_change_to_the_top_eV": -0.03, "rev-vdW-DF2_prefactor_over_the_top_at_300_°C_per_s": "5.2e+12", "log10_rate_constant_per_s": {"rev-vdW-DF2": [8.2, 9.0, 9.6], "r²SCAN+rVV10": [8.4, 9.2, 9.7], "optB88-vdW": [7.4, 8.3, 9.0], "RPBE": [7.6, 8.5, 9.2], "range": [1.0, 0.9, 0.7], "range_without_RPBE": [1.0, 0.9, 0.7]}}}, "in_rev-vdW-DF2": {"apart": {"AlH2(N(CH3)3)*": "Al to 3 Al and 2 Cu; H to 1 Al (×2)", "AlH(N(CH3)3)*": "Al to 3 Al and 2 Cu; H to 1 Al", "H*": "H to 1 Al"}, "along_the_path": {"before": {"eV_against_the_top_on_the_structures_mesh": -0.1, "parting_Al1–H15_Å": 1.89, "bonded": "Al to 3 Al and 2 Cu; H to 1 Cu; H to 1 Al"}, "top": {"eV_against_the_top_on_the_structures_mesh": 0.0, "parting_Al1–H15_Å": 2.54, "bonded": "Al to 3 Al and 2 Cu; H to 1 Cu; H to 1 Al"}, "after": {"eV_against_the_top_on_the_structures_mesh": -0.1, "parting_Al1–H15_Å": 3.15, "bonded": "Al to 3 Al and 2 Cu; H to 1 Al and 1 Cu; H to 1 Al"}}, "at_the_top": {"bonds_to_the_slab_Å": {"Al1–Cu(s)": [2.5, 2.72], "Al1–Al(s)": [2.57, 2.61, 2.9], "H15–Cu(s)": [1.57], "H16–Al(s)": [1.76]}, "own_bonds_Å": {"Al1–N6": 2.08, "C2–N6": 1.49, "N6–C7": 1.49, "N6–C11": 1.49, "Al1–H16": 1.75}, "bader_charge_e": "not given, as its basins were doubtful", "work_function_eV": {"clean": 4.09, "with_it": 2.8}, "d_band_centre_of_the_bonded_atoms_when_clean_eV": -3.59, "largest_move_of_a_slab_atom_Å": 0.28, "wavenumbers_cm-1": "353i 41 47 66 122 166 185 241 247 266 294 297 344 383 412 416 494 525 799 978 982 1035 1080 1081 1133 1211 1226 1227 1356 1388 1390 1418 1429 1430 1432 1446 1451 1461 1591 2921 2922 2928 3008 3009 3011 3041 3043 3047", "structure_Å": "Al1 0.00 0.00 1.48; C2 -0.83 0.61 4.21; H3 -0.74 0.52 5.31; H4 -0.64 1.66 3.91; H5 -1.84 0.33 3.90; N6 0.16 -0.27 3.54; C7 -0.09 -1.68 3.92; H8 0.62 -2.33 3.39; H9 0.04 -1.80 5.01; H10 -1.10 -1.97 3.63; C11 1.54 0.11 3.96; H12 2.26 -0.53 3.43; H13 1.65 -0.02 5.05; H14 1.73 1.15 3.68; H15 -1.68 -1.91 1.50; H16 0.87 1.51 1.64; Cu(s) 0.07 0.11 -1.23; Al(s) 1.30 2.17 0.07; Cu(s) -1.02 -1.80 0.08; Al(s) -2.12 0.68 0.19; Al(s) 1.57 -1.59 0.13"}}, "run_times": ["a search for a fragment's poses with the learned potential PET-MAD (131 atoms): 1,453 s on 16 vCPUs (Intel Xeon).", "a search for a step's saddles with the learned potential PET-MAD (131 atoms): 1,189 s on 16 vCPUs (AMD EPYC).", "rev-vdW-DF2 search for a saddle and its ends in our DFT code, with the learned potential PET-MAD choosing the steps, 2 runs (131 atoms): 712 to 1,001 s each on 16 vCPUs (AMD EPYC, Intel Xeon).", "rev-vdW-DF2 relaxation of a slab in our DFT code (115 atoms): 109 s on 16 vCPUs (Intel Xeon).", "rev-vdW-DF2 single point on a slab in our DFT code, with a search for lower electronic states, 3 runs (115 to 131 atoms): 36 to 1,269 s each on 16 vCPUs (AMD EPYC, Intel Xeon).", "r²SCAN+rVV10 single point on a slab in our DFT code, with a search for lower electronic states, 2 runs (115 to 131 atoms): 216 to 228 s each on 16 vCPUs (AMD EPYC).", "optB88-vdW single point on a slab in our DFT code, with a search for lower electronic states, 2 runs (115 to 131 atoms): 135 to 150 s each on 16 vCPUs (Intel Xeon).", "RPBE single point on a slab in our DFT code, with a search for lower electronic states, 2 runs (115 to 131 atoms): 71 to 85 s each on 16 vCPUs (AMD EPYC).", "searches for saddles and their ends with a learned potential, and not DFT (131 atoms): 41 s on one shared H100.", "rev-vdW-DF2 force constants of an adsorbate by finite differences in our DFT code, 3 runs (131 atoms): 532 to 2,763 s each on 16 vCPUs (AMD EPYC, Intel Xeon)."]}